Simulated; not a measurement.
{"formula": "K2RaAm2O7", "space_group": "I4/mmm", "property": "relaxed structure and formation energy", "method": {"name": "r²SCAN", "program": "dft", "known_error": "On compounds of Pa to Cm in our tests, with or without rVV10, it missed over 50 measured formation enthalpies by 0.07 to 0.08 eV per atom and 147 volumes by 2.2% on average."}, "notes": ["DFT took every step of the relaxation. No distortion of lower symmetry was looked for, except any that an order of spins or orbitals brings, so the crystal may be unstable against one.", "The values with spin–orbit coupling rest on a further run, with no atom moved and the spins started along c. All the others leave it out. With Pa to Cm we haven't tested the coupling's effect on the formation energy against measurement, and it can differ much between functionals and between programs.", "The hull is built from a list of measured and predicted phases of these elements, in the same method. Most of those were relaxed by a learned potential and then loosely by DFT, which in a few left the potential's cell as it was.", "In our tests the cohesive energies of Th to Cm missed by up to 1 eV per atom.", "The density takes Am's mass number as 243.", "A label such as O1 counts that element's sites, in the structure's order.", "Our list of phases has no other structure of this formula, so none was compared.", "Nearly all the compounds of Am and Ra from which the hull is built are copies of like elements' compounds, so a missing competing phase is likelier than usual.", "A partly filled 5f shell has several states in r²SCAN, and a calculation can end in one that is up to 0.1 eV per atom above the lowest, with another gap and another ranking of the magnetic orders. In our tests against measurement, r²SCAN bound trivalent americium too weakly, by about 0.8 eV for each Am atom, and tetravalent by 0.4. So it can make americium divalent where it really isn't.", "The moments on americium are the spins alone, without the orbital moment, which opposes the spin and is usually as large or larger. The real moments on americium, and their order, may be quite different, or they may vanish.", "Radium and americium have no stable isotopes, so this crystal is radioactive.", "Its gap is called direct or indirect in the zone of the magnetic cell, which is twice as large as the crystal's primitive cell and folds its bands. r²SCAN puts the filled 5f levels of americium too high and the empty ones too low, so the real gap may be much wider than r²SCAN's, as it was by 1.5 to 2 eV in our tests of three dioxides.", "With spin–orbit coupling a gap in r²SCAN is usually too narrow, so it needn't be nearer the real one than the gap without.", "r²SCAN can choose the wrong magnetic order, or give one to a crystal that really has none."], "structure": {"cell": {"a": 4.337, "c": 21.927}, "sites": [["K", "4e", 0, 0, 0.1908], ["Ra", "2a", 0, 0, 0], ["Am", "4e", 0, 0, 0.4003], ["O", "2b", 0, 0, 0.5], ["O", "4e", 0, 0, 0.3114], ["O", "8g", 0, 0.5, 0.0936]], "relaxed_in": "r²SCAN", "before_relaxation": {"source": "a guess, made by putting other elements into another crystal's structure, with its cell estimated from like compounds, by learned potentials and a fit to DFT's volumes", "left_out_as_compressed": true, "compared_with": "the relaxed cell, which is over 3% larger"}}, "values": {"formation_energy_eV_per_atom": -2.521, "energy_above_hull_meV_per_atom": 0, "cohesive_energy_eV_per_atom": 4.82, "band_gap_eV": 1.21, "gap_is_direct": false, "least_direct_gap_eV": 1.22, "density_g_per_cm3": 7.27, "volume_Å3_per_atom": 17.19, "magnetic_order": "antiferromagnetic", "kind_of_order_is_decided_in_this_method": true, "net_moment_μB_per_formula_unit": 0.0, "formation_energy_with_spin_orbit_eV_per_atom": -2.62, "band_gap_with_spin_orbit_eV": 0.97, "dimensions_of_bonding": 3, "is_polar": false, "nearest_neighbours_Å": {"Am–O": 1.95, "K–O": 2.65, "Ra–O": 2.99}, "neighbours": {"K": "9 O (1 at 2.65, 4 at 3.04 and 4 at 3.07 Å)", "Ra": "12 O (8 at 2.99 and 4 at 3.07 Å) [RaO₁₂ cuboctahedron]", "Am": "6 O (1 at 1.95, 4 at 2.17 and 1 at 2.19 Å) [AmO₆ octahedron, uneven bonds, angles 87 to 93°]", "O1": "2 Am at 2.19 Å (180° apart) and 4 Ra at 3.07 Å", "O2": "1 Am at 1.95 Å and 5 K (1 at 2.65 and 4 at 3.07 Å)", "O3": "2 Am at 2.17 Å (173° apart), 2 Ra at 2.99 Å and 2 K at 3.04 Å"}, "shortest_distances_of_other_pairs_Å": {"K–Am": 3.66, "Ra–Am": 3.77}, "lowest_mixture_of_other_formulas": [{"formula": "KRaAmO4", "space_group": "I4mm", "share_of_atoms": 0.583, "formation_energy_eV_per_atom": -2.58, "structure_is_by_analogy": true}, {"formula": "K2AmO4", "space_group": "Pbam", "share_of_atoms": 0.292, "formation_energy_eV_per_atom": -2.143, "structure_is_by_analogy": true}, {"formula": "AmO2", "space_group": "Fm-3m", "share_of_atoms": 0.125, "formation_energy_eV_per_atom": -3.092}], "energy_above_that_mixture_meV_per_atom": -5}, "notes_on_the_results": {"notes": ["Through its 12 O, Ra shares faces with 4 Ra and 8 Am, and corners with 4 Ra. Through its 6 O, Am shares faces with 4 Ra, and corners with 5 Am (Am–O–Am 173 to 180°). That count leaves out K.", "The formation energy is relative to bcc K, bcc Ra, distorted double hcp Am (antiferromagnetic in r²SCAN, unlike the real metal) and O₂ molecules.", "The relaxed crystal is itself among the listed phases, one built by analogy with a form of K₂BaU₂O₇."]}, "run_times": {"relaxation_and_ground_state": ["r²SCAN single point, 10 runs (spin-polarised): from 22 s (12 atoms, 64 k-points) to 77 s (12 atoms, 243 k-points) on 4 vCPUs (Intel Xeon), summing to 7.3 min.", "r²SCAN single point, 11 runs (spin-polarised): from 6 s (24 atoms, 36 k-points, light settings) to 43 s (24 atoms, 32 k-points, light settings) on 16 vCPUs, summing to 5.1 min.", "r²SCAN relaxation, 2 runs (spin-polarised): 62 s (24 atoms, 24 k-points, 6 steps) and 63 s (12 atoms, 100 k-points, 8 steps) on 16 vCPUs (Intel Xeon).", "r²SCAN single point with band energies, 3 runs (24 atoms, spin-polarised): from 25 s (24 k-points, bands at 15 k-points) to 69 s (100 k-points, bands at 50 k-points) on 16 vCPUs (Intel Xeon), summing to 2.4 min.", "r²SCAN+SOC single point with band energies, 2 runs (24 atoms, 24 k-points): 8.0 min (bands at 15 k-points) and 11 min (with a search for the band edges over many further k-points) on 16 vCPUs.", "Together these used 8.2 vCPU-hours."]}}